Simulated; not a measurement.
{"formula": "LaZn4", "space_group": "Cmcm", "property": "orbital make-up of the electronic states", "method": {"name": "r²SCAN, with Löwdin's projections of the states", "program": "our DFT code", "known_error": "In our tests on 61 crystals, our DFT code and VASP agreed within 0.05 eV on a centre and 1 point on a share nine times in ten, but another choice of orbitals often changes a share by 10 to 60% of itself, and typically moves a centre by 0.1 eV, or by 0.3 for an early metal's d and 0.7 for a metal's p."}, "notes": ["Our DFT code projects the states on free atoms' orbitals, made orthogonal by Löwdin's method, and our own script averages over energy, so counts and shares are approximate.", "A shell's centre is the mean energy of the middle 80% of its filled states, over all its element's atoms, and its marks are the means around their 10% and 90% points. Its count includes its share of the bonds, so a formally empty shell has one too.", "In our tests against measurement (in arXiv:1505.05245 and arXiv:2007.11150), r²SCAN put the d states of Zn and Cd 1.6 to 3.2 eV too high.", "Energies are from the Fermi level, and states are counted down to −12 eV, or −17 for La 5d and Zn 3d. A shell may have gaps between its marks, so its centre is a mean and needn't be a level. Weight in a distant band can pull a mark far out, and the centre too.", "Densities of states are of both spins, and are converged to about 5%, except beside narrow peaks and in dips. Those at the Fermi level are averaged over about 0.1 eV, so beside a steep edge they take in its tail.", "The d shell of La is wide enough to take in part of the neighbours' states, so its weight in the filled states and at the Fermi level can be too high.", "The f shell of La is empty in the free atom, so its count is mixed in from other states, and its weight in the filled states and at the Fermi level depends much on the projection."], "caution": "Some of these results are doubtful; see the notes after them.", "values": {"filled_shells": {"La 5d": {"electrons_per_atom": 2.9, "centre_eV": -1.83, "lower_mark_eV": -6.0, "upper_mark_eV": -0.2}, "La 4f": {"electrons_per_atom": 0.2, "centre_eV": -1.35, "lower_mark_eV": -5.1, "upper_mark_eV": -0.2}, "Zn 3d": {"electrons_per_atom": 10.0, "centre_eV": -7.26, "lower_mark_eV": -7.8, "upper_mark_eV": -6.7}}, "states_at_the_fermi_level_per_eV_per_atom": 0.52, "mean_states_per_eV_per_atom_in_ranges_from_the_fermi_level": {"−1.5 to 0 eV": 0.53, "−0.3 to 0 eV": 0.67, "0 to 0.3 eV": 0.46, "0 to 1.5 eV": 0.36}, "shares_at_the_fermi_level_percent": {"La 5d": 51, "La 4f": 4, "Zn 3d": 1, "the rest": 44}, "states_at_the_fermi_level_per_eV_per_atom_of_its_element": {"La 5d": 1.32, "La 4f": 0.093, "Zn 3d": 0.01}}, "structure": {"cell": {"a": 6.264, "b": 10.225, "c": 6.041}, "sites": [["La", "4c", 0, 0.2322, 0.25], ["Zn", "4c", 0, 0.649, 0.25], ["Zn", "4c", 0, 0.8923, 0.25], ["Zn", "8e", 0.2844, 0, 0]], "relaxed_in": "r²SCAN", "starting_structure": "a measured one from the Crystallography Open Database"}, "ground_state": {"method": "r²SCAN", "program": "our DFT code", "energy_above_hull_meV_per_atom": 0, "magnetic_order": "none"}, "notes_on_the_results": {"notes": ["Within 1.5 eV of the Fermi level the density of states, per eV and atom and averaged over about 0.1 eV, is highest (0.87) at −0.30 eV. It stays above half of that from −0.83 to +0.28 eV. Within 1.5 eV of the Fermi level it is lowest (0.25) at +1.25 eV.", "The rest of the states lies in shells that aren't named, such as most elements' outer s, or in no orbital, as between the atoms. At the Fermi level it is so large that the named shells are a poor description. Most metals' empty p shells aren't projected on, so their neighbours' counts and shares take in part of that weight."]}, "run_times": {"this_property": ["Our DFT code, r²SCAN single point with density of states (10 atoms, 294 k-points, 1,584-point k-mesh for the density of states): 13 s on 16 vCPUs (AMD EPYC)."]}}